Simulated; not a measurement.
{"formula": "SrMgZnF6", "space_group": "P-31c", "property": "point defect", "of": {"defect": "Zn on Mg's site"}, "method": {"name": "r²SCAN supercell at one k-point, searched from several starting structures in PBEsol, corrected for its size, and set against HSE06's band edges", "program": "VASP 6.6.1, with our DFT code for the band edges and the permittivity, and pydefect 0.10.1 for the correction"}, "notes": ["Charges from +2 to −2 were calculated, in a supercell of 72 atoms whose images lie 10.4 Å apart. There, at one mean-value k-point, away from Γ, VASP relaxed 14 defect structures with PBEsol, and then, with r²SCAN, the best at each charge that the defect held. A relaxation stops, often at its first step in the second functional, once it is predicted to gain under 4 meV more in the first or 8 meV in the second, and that gain is counted. One that runs out of steps may have up to 50 meV left. The size correction (after Kumagai and Oba) uses a static permittivity of 6.3 to 7.4 by axis.", "An electron that might trap itself beside it wasn't sought. Only the nearest neighbours are listed, so longer bonds may be left out.", "The remaining notes are on the crystal's structure and ground state.", "The gap of a halide in r²SCAN is typically 25 to 35% too narrow, by our tests."], "caution": "Some of these results are doubtful; see the notes after them.", "values": {"stable_charges": null, "transition_levels": null, "formation_energy_with_fermi_level_at_valence_band_top_eV": null, "formation_energy_with_fermi_level_in_mid_gap_eV": null}, "structure": {"cell": {"a": 5.268, "c": 10.397}, "sites": [["Sr", "2b", 0, 0, 0], ["Mg", "2c", "1/3", "2/3", 0.25], ["Zn", "2d", "2/3", "1/3", 0.25], ["F", "12i", 0.0065, 0.3696, 0.1439]], "relaxed_in": "r²SCAN", "starting_structure": "a calculated one from the Alexandria database"}, "ground_state": {"method": "r²SCAN", "program": "our DFT code", "energy_above_hull_meV_per_atom": 17, "magnetic_order": "none"}, "notes_on_the_results": {"notes": ["The band edges are HSE06's, by our DFT code, 7.9 eV apart. Aligned by the mean electrostatic potential, HSE06's valence-band top lies 1.34 eV below r²SCAN's, and its conduction-band bottom 0.42 eV above r²SCAN's, whose gap is 6.10 eV with the supercell's settings. Unless it is said below, a deep level stays put while those edges move, so its depth changes by that edge's shift.", "The defect's levels aren't settled, since at a charge of +2 a run didn't finish or didn't settle, and at a charge of −2 the whole cell rearranged. Started from the same rearrangement, the perfect supercell gains nothing that matters in PBEsol, so the rearrangement is the defect's own, and reaches too far for this cell.", "The study goes on without counting those runs of the defect, so none of the numbers below is settled. That leaves no calculated state at a charge of +2, though one there may be stable. It may lie far lower, so any formation energy below may be far too high, and any charge beyond those that were calculated is a guess. As the Fermi level rises through the gap, the defect's charge goes from +1 to 0. (+1/0) lies 1.69 eV above the valence-band top and 6.17 eV below the conduction-band bottom: its hole traps itself on a single Zn (one with 6 F neighbours). That comes from the closed shell's own orbital, counted from the band edge, which avoids the self-interaction that spreads such a carrier. This level moves with that edge, so HSE06's shift is no part of its depth. This study doesn't try the perfect crystal, which may trap a hole as deeply by itself.", "At a charge of 0, it has 6 F at 2.02 Å, where Mg had 6 F at 1.98 Å. At a charge of +1 the defect has the trapped hole. 62% of its orbital is on one Zn, with 37% in all on four F nearby. The Zn's 6 bonds to F, of 2.03 Å, shorten by between 0.02 and 0.18 Å.", "Formation energy, not settled: 0.09 eV with the Fermi level in mid-gap (−1.60 eV at the valence-band top and 0.09 eV at the conduction-band bottom), under the conditions of growth that favour the defect most, with chemical potentials, counted from the elements at 0 K, of 0.00 eV for Zn and −3.73 eV for Mg, in equilibrium with solid MgF₂ from the Materials Project and solid ZnF₂ from the Materials Project. Where the energy is below zero, the defect would form until it had moved the Fermi level. These energies put the crystal 17 meV per atom above its competing phases of other formulas, which is within the functional's error, so it is taken as level with them, which narrows the chemical potentials' range or fixes them.", "At a charge of +1 the defect can capture an electron from the conduction-band bottom, which frees 6.17 eV. Its luminescence isn't settled, since its levels aren't, so these numbers are only for information. The atoms then move, by 2.4 amu^½ Å in mass-weighted distance, and give 1.80 eV to phonons, so the emission peaks at 4.37 eV. Of that relaxation, 0.63 eV is the correction for the cell's size, mostly for the ions' polarisation beyond it. The motion and its forces are only those within the cell. By the forces that set off that motion, the phonons' mean energy is 62 meV, and so the Huang–Rhys factor is 29. That makes the band 0.79 eV wide at half its height in the cold, and 0.86 eV at 300 K. The two states' parabolas cross 2.6 eV up, which is the classical barrier to capture without light. Any error in HSE06's gap passes into these energies.", "At a charge of +2 and −2 at least one starting structure didn't settle, or rearranged the whole cell, and is left out.", "These further numbers aren't settled. Another state at a charge of −2 isn't counted, since the whole cell rearranged. If it is counted, then by r²SCAN's own states, at 0, −1 and −2, without the trapped one, (0/−2) lies 1.02 eV below the conduction-band bottom."], "on_the_method": {"known_error": "This sort of defect wasn't checked systematically, but donors' levels deeper than 0.1 eV were 0.4 eV from measured ones on average, and anion vacancies' 0.6 eV; formation energies were 0.5 eV off for Schottky and Frenkel pairs, nearly all in halides, and a like calculation of neutral oxygen vacancies was 0.8 eV off."}}, "run_times": {"this_property": ["Our DFT code, r²SCAN single point (18 atoms, 48 k-points): 7 s on 4 vCPUs (Intel Xeon).", "Our DFT code, HSE06 single point with band energies (18 atoms, 32 k-points, bands at 1 k-point): 26 s on 16 vCPUs (AMD EPYC).", "Our DFT code, r²SCAN single point with band energies (18 atoms, 75 k-points, bands at 4 k-points): 9 s on 4 vCPUs (Intel Xeon).", "Our DFT code, r²SCAN DFPT Γ-point phonons, permittivity and Born charges with their ground state (18 atoms, 48 k-points, further k-points of its own for the field's response): 34 s on 16 vCPUs (AMD EPYC).", "pydefect, finite-size charge corrections, 19 runs: 2 to 5 s each on 4 vCPUs (AMD EPYC), summing to 60 s.", "Its runs, timed or not, include those on the perfect crystal, and any on an element, but not those behind its hull of competing phases."]}}